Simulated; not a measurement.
{"formula": "PbCdSnCl6", "space_group": "P4_2nm", "property": "orbital make-up of the electronic states", "method": {"name": "r²SCAN+rVV10, with Löwdin's projections of the states", "program": "our DFT code", "known_error": "In our tests on 61 crystals, our DFT code and VASP agreed within 0.05 eV on a centre and 1 point on a share nine times in ten, but another choice of orbitals often changes a share by 10 to 60% of itself, and typically moves a centre by 0.1 eV, or by 0.3 for an early metal's d and 0.7 for a metal's p."}, "notes": ["Our DFT code projects the states on free atoms' orbitals, made orthogonal by Löwdin's method, and our own script averages over energy, so counts and shares are approximate.", "A shell's centre is the mean energy of the middle 80% of its filled states, over all its element's atoms, and its marks are the means around their 10% and 90% points. Its count includes its share of the bonds, so a formally empty shell has one too.", "In our tests against measurement (in arXiv:1505.05245 and arXiv:2007.11150), r²SCAN put the d states of Zn and Cd 1.6 to 3.2 eV too high.", "Energies are from the valence-band top, and states are counted down to −17 eV. A shell may have gaps between its marks, so its centre is a mean and needn't be a level. Weight in a distant band can pull a mark far out, and the centre too.", "The shares of the highest filled and the lowest empty state are means over any states that are degenerate with them. Those within 0.3 eV can differ, since a flatter band nearby can outweigh that state.", "These states are calculated without spin–orbit coupling, which would split Pb 6p and Sn 5p.", "The remaining notes are on the crystal's structure and ground state.", "Without spin–orbit coupling, the gap in r²SCAN+rVV10 of a halide of Tl or Pb is typically about 10% too narrow.", "With spin–orbit coupling a gap in r²SCAN+rVV10 is usually too narrow, so it needn't be nearer the real one than the gap without."], "caution": "Some of these results are doubtful; see the notes after them.", "structure": {"cell": {"a": 6.506, "c": 12.598}, "sites": [["Pb", "2a", 0, 0, 0], ["Cd", "2a", 0, 0, 0.3334], ["Sn", "2a", 0, 0, 0.6677], ["Cl", "4c", 0.1885, 0.1885, 0.4908], ["Cl", "4c", 0.1937, 0.1937, 0.1798], ["Cl", "4c", 0.2131, 0.2131, 0.8315]], "relaxed_in": "r²SCAN+rVV10", "starting_structure": "a calculated one from the Alexandria database"}, "values": {"filled_shells": {"Pb 6s": {"electrons_per_atom": 2.0, "centre_eV": -6.43, "lower_mark_eV": -8.5, "upper_mark_eV": -1.0}, "Pb 6p": {"electrons_per_atom": 1.2, "centre_eV": null, "lower_mark_eV": null, "upper_mark_eV": -2.3}, "Cd 4d": {"electrons_per_atom": 10.0, "centre_eV": -7.65, "lower_mark_eV": -7.9, "upper_mark_eV": -7.1}, "Sn 5s": {"electrons_per_atom": 2.0, "centre_eV": -4.36, "lower_mark_eV": -7.5, "upper_mark_eV": -0.1}, "Sn 5p": {"electrons_per_atom": 1.3, "centre_eV": null, "lower_mark_eV": null, "upper_mark_eV": -2.4}, "Cl 3p": {"electrons_per_atom": 5.5, "centre_eV": -2.47, "lower_mark_eV": -4.4, "upper_mark_eV": -1.3}}, "shares_within_0.3_eV_of_the_valence_band_top_percent": {"Cl 3p": 64, "Sn 5s": 30, "Pb 6s": 2, "Pb 6p": 1, "Cd 4d": 1, "the rest": 3}, "shares_within_0.3_eV_of_the_conduction_band_bottom_percent": {"Sn 5p": 24, "Pb 6p": 20, "Cl 3p": 11, "the rest": 44}, "shares_of_the_highest_filled_state_percent": {"Cl 3p": 65, "Sn 5s": 27, "Pb 6s": 5, "the rest": 2}, "shares_of_the_lowest_empty_state_percent": {"Sn 5p": 25, "Pb 6p": 21, "Cl 3p": 9, "the rest": 45}}, "ground_state": {"method": "r²SCAN+rVV10", "program": "our DFT code", "energy_above_hull_meV_per_atom": 70, "magnetic_order": "none"}, "notes_on_the_results": {"notes": ["Part of Pb 6p lies far down, among the s bands, which pull its lower mark down to −14.9 eV, and can pull its centre too, which comes out at −5.16 eV, so neither is given as a value.", "Part of Sn 5p lies far down, among the s bands, which pull its lower mark down to −14.8 eV, and can pull its centre too, which comes out at −5.15 eV, so neither is given as a value.", "The rest of the states lies in shells that aren't named, such as most elements' outer s, or in no orbital, as between the atoms. At the conduction-band bottom it is so large that the named shells are a poor description. Most metals' empty p shells aren't projected on, so their neighbours' counts and shares take in part of that weight."]}, "run_times": {"this_property": ["Our DFT code, r²SCAN+rVV10 single point with density of states (18 atoms, 48 k-points, 405-point k-mesh for the density of states): 94 s on 16 vCPUs (Intel Xeon)."]}}